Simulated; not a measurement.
{"formula": "La2MgGeO6", "space_group": "R-3", "property": "point defect", "of": {"defect": "O vacancy"}, "method": {"name": "HSE06 supercell at one k-point, with the atoms held where r²SCAN left them after a search in PBEsol, and corrected for its size", "program": "VASP 6.6.1, with our DFT code for the band gap and the permittivities, and pydefect 0.10.1 for the correction", "known_error": "Seven anion vacancies' levels were 0.5 eV from measured ones on average."}, "notes": ["Charges from +2 to −4 were calculated, in a supercell of 70 atoms whose images lie 9.5 Å apart. There, at one mean-value k-point, away from Γ, VASP relaxed 20 defect structures with PBEsol, and then, with r²SCAN, the best at each charge that the defect held. A relaxation stops, often at its first step in the second functional, once it is predicted to gain under 4 meV more in the first or 8 meV in the second, and that gain is counted. One that runs out of steps may have up to 50 meV left. The size correction (after Kumagai and Oba) uses a static permittivity of 22 to 33 by axis.", "Only the nearest neighbours are listed, so longer bonds may be left out.", "The remaining notes are on the crystal's structure and ground state.", "The gap in r²SCAN is typically 20 to 30% too narrow, by our tests."], "caution": "Some of these results are doubtful; see the notes after them.", "values": {"host_band_gap_eV": 6.0, "stable_charges": null, "transition_levels": [{"charges": "+2/0", "above_valence_band_eV": 3.35, "below_conduction_band_eV": 2.64}]}, "structure": {"cell": {"a": 5.521, "c": 13.334}, "sites": [["La", "6c", 0, 0, 0.2506], ["Mg", "3a", 0, 0, 0], ["Ge", "3b", 0, 0, 0.5], ["O", "18f", 0.0148, 0.4494, 0.2477]], "relaxed_in": "r²SCAN", "starting_structure": "a measured one from the Crystallography Open Database"}, "ground_state": {"method": "r²SCAN", "program": "our DFT code", "energy_above_hull_meV_per_atom": 0, "magnetic_order": "none"}, "notes_on_the_results": {"notes": ["VASP then ran HSE06 on seven of the defect's structures and on the perfect cell, with the atoms held. Those are the states that were stable in r²SCAN or might become so, and the hybrid hasn't tested any other charge. The valence-band top is the perfect cell's highest level, moved by r²SCAN's step from its k-point to the true top, and the gap of 6.0 eV is HSE06's by our DFT code.", "The study in r²SCAN has these doubts. The closed shell at a charge of −2 came out unstable beside a stable open one, from whose structure it wasn't started. So a lower form or spin of it may have been missed, and its energy and levels aren't settled. A charge more negative than −2 would be unusual for this defect, and isn't counted. Whether a charge more negative than −2 is stable isn't known, since that turns on an energy that this method can't give. The hybrid ran only on its structures, so a level beside a charge of −2 and −3 isn't settled here either.", "As the Fermi level rises through the gap, the defect's charge seems to go from +2 to 0, then −3, then −4. (+2/0) lies 3.35 eV above the valence-band top and 2.64 eV below the conduction-band bottom. It takes more than one electron at once (negative U), and there the charge +1 lies 0.10 eV higher. (0/−3) isn't settled, and came out 5.47 eV above the valence-band top and 0.52 eV below the conduction-band bottom. It takes more than one electron at once (negative U), and there the charge −1 lies 0.11 eV higher and −2 lies 0.13 eV higher. (−3/−4) isn't settled, and came out 5.57 eV above the valence-band top and 0.43 eV below the conduction-band bottom.", "Counting from the valence-band top, the study from r²SCAN's energies, in the same gap, has (+2/0) at 3.32 eV; (0/−3) at 5.45 eV; (−3/−4) at 5.57 eV. Not all of that study's levels are settled.", "At a charge of +2, its nearest Ge (at first 1.89 Å away) moves about 0.15 Å outwards, and its nearest Mg (at first 2.04 Å away) moves about 0.15 Å outwards. At a charge of 0, its nearest Ge (at first 1.89 Å away) moves about 0.25 Å inwards, and its nearest Mg (at first 2.04 Å away) moves about 0.05 Å outwards. At a charge of −3, with one unpaired electron and 69% of the atoms' spin on one Ge and two La, one Ge atom nearby moves 1.2 Å towards the site, and then has 2 O at 2.03 to 2.06 Å. At a charge of −4, one Ge atom nearby moves 1.4 Å towards the site, and then has 1 O at 2.05 Å.", "Much of the conduction-band bottom lies on La, whose 4f levels r²SCAN misplaces, so the defect's levels are less sure than usual. At a charge of −3 or −4 the defect has more electrons than its kind usually holds. The extra electrons may be trapped on the host's atoms beside it, and no run shows whether they would be lower if trapped far away.", "HSE06 often makes so wide a gap too narrow, by a few tenths of an eV or, in the widest, by over 2 eV, so levels may lie further from one edge or both than is given, and one just inside the true gap may be missed.", "The remaining notes are on the crystal's structure and ground state.", "The crystal's relaxation began in space group R3 with 10 atoms in the primitive cell, and ended within 0.03 Å of the higher symmetry of space group R-3."]}, "run_times": {"this_property": ["Our DFT code, r²SCAN single point, 2 runs (10 atoms): 4 s (80 k-points) and 6 s (7×7×7 k-mesh) on 4 vCPUs (AMD EPYC).", "Our DFT code, HSE06 single point with band energies (10 atoms, 50 k-points, bands at 3 k-points): 28 s on 16 vCPUs (AMD EPYC).", "Our DFT code, r²SCAN single point with band energies (10 atoms, 162 k-points, bands at 4 k-points): 7 s on 4 vCPUs (AMD EPYC).", "Our DFT code, r²SCAN DFPT Γ-point phonons, permittivity and Born charges with their ground state (10 atoms, 80 k-points, further k-points of its own for the field's response): 17 s on 16 vCPUs (AMD EPYC).", "pydefect, finite-size charge corrections, 29 runs: 2 to 4 s each on 4 vCPUs, summing to 79 s.", "Its runs, timed or not, include those on the perfect crystal, and the semilocal search for the defect's structures."]}}